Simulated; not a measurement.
{"formula": "Ga4GeSb2Te", "space_group": "I-42m", "property": "shifts of the vibrations at Γ with pressure", "method": {"name": "harmonic modes at Γ, from force constants by displacements in r²SCAN+rVV10, in cells with 2% less and more volume, with the shape and atoms relaxed", "program": "The DFT code, with our own scripts for the modes and their slopes", "known_error": "In our tests on 14 insulators without moments, half of 62 measured slopes, all under 10 cm⁻¹ per GPa, were met within 0.4, and nine in ten within 1.1."}, "notes": ["A Grüneisen parameter is −d ln ν/d ln V, and a slope is that times the frequency over the bulk modulus, both at zero pressure and 0 K.", "In our tests, two codes' Grüneisen parameters differed by up to 0.15 for lines above 170 cm⁻¹, and mostly by up to 0.4 for those from 90 to 150, and none under 90 was compared. For a line near 90 cm⁻¹ that pressure softens fast, they were −5.9 and −4.4.", "Polar modes are taken at their transverse frequencies.", "The values leave out spin–orbit coupling.", "The remaining notes are on the crystal's structure and ground state.", "The ground state's two gaps alone don't show whether spin–orbit coupling has inverted the bands.", "Without spin–orbit coupling, a narrow gap in r²SCAN+rVV10 of a compound of Sb, Te, Hg or Tl can be too wide as well as too narrow.", "With spin–orbit coupling a gap in r²SCAN+rVV10 is usually too narrow, unless the bands are inverted, so it needn't be nearer the real one than the gap without."], "values": {"highest_mode_slope_cm-1_per_GPa": 5.9, "highest_mode_gruneisen_parameter": 1.19, "least_gruneisen_parameter_of_modes_from_50_cm-1": -1.7, "modes": [{"frequency_cm-1": 57, "symmetry": "E", "allowed_in": "Raman and infrared", "gruneisen_parameter": -1.7, "slope_cm-1_per_GPa": -1.7, "kinetic_energy_and_motion": "Ga 48%, Sb 26%, Te 20%"}, {"frequency_cm-1": 82, "symmetry": "E", "allowed_in": "Raman and infrared", "gruneisen_parameter": -0.1, "slope_cm-1_per_GPa": -0.1, "kinetic_energy_and_motion": "Ga 52%, Sb 33%"}, {"frequency_cm-1": 83, "symmetry": "B1", "allowed_in": "Raman", "gruneisen_parameter": -0.1, "slope_cm-1_per_GPa": -0.2, "kinetic_energy_and_motion": "Sb 61%, Ga 39%"}, {"frequency_cm-1": 89, "symmetry": "B2", "allowed_in": "Raman and infrared", "gruneisen_parameter": -0.2, "slope_cm-1_per_GPa": -0.3, "kinetic_energy_and_motion": "Ga 44%, Te 34%, Ge 21%"}, {"frequency_cm-1": 138, "symmetry": "E", "allowed_in": "Raman and infrared", "gruneisen_parameter": 1.8, "slope_cm-1_per_GPa": 4.5, "kinetic_energy_and_motion": "Te 49%, Sb 21%, Ge 16%"}, {"frequency_cm-1": 148, "symmetry": "B2", "allowed_in": "Raman and infrared", "gruneisen_parameter": 1.9, "slope_cm-1_per_GPa": 5.0, "kinetic_energy_and_motion": "Te 47%, Ga 32%, Sb 15%"}, {"frequency_cm-1": 167, "symmetry": "A1", "allowed_in": "Raman", "gruneisen_parameter": 1.3, "slope_cm-1_per_GPa": 3.8, "kinetic_energy_and_motion": "Ga 100%"}, {"frequency_cm-1": 181, "symmetry": "E", "allowed_in": "Raman and infrared", "gruneisen_parameter": 1.75, "slope_cm-1_per_GPa": 5.7, "kinetic_energy_and_motion": "Sb 43%, Ga 39%"}, {"frequency_cm-1": 186, "symmetry": "A2", "allowed_in": "neither Raman nor infrared", "gruneisen_parameter": 1.13, "slope_cm-1_per_GPa": 3.8, "kinetic_energy_and_motion": "Ga 100%"}, {"frequency_cm-1": 190, "symmetry": "B2", "allowed_in": "Raman and infrared", "gruneisen_parameter": 1.43, "slope_cm-1_per_GPa": 4.9, "kinetic_energy_and_motion": "Sb 47%, Ga 37%"}, {"frequency_cm-1": 212, "symmetry": "B1", "allowed_in": "Raman", "gruneisen_parameter": 1.65, "slope_cm-1_per_GPa": 6.3, "kinetic_energy_and_motion": "Ga 61%, Sb 39%"}, {"frequency_cm-1": 220, "symmetry": "A1", "allowed_in": "Raman", "gruneisen_parameter": 1.09, "slope_cm-1_per_GPa": 4.3, "kinetic_energy_and_motion": "Ga 100%"}, {"frequency_cm-1": 220, "symmetry": "E", "allowed_in": "Raman and infrared", "gruneisen_parameter": 1.37, "slope_cm-1_per_GPa": 5.4, "kinetic_energy_and_motion": "Ga 60%, Sb 39%"}, {"frequency_cm-1": 262, "symmetry": "E", "allowed_in": "Raman and infrared", "gruneisen_parameter": 1.27, "slope_cm-1_per_GPa": 6.0, "kinetic_energy_and_motion": "Ga 49%, Ge 45%; stretches Ga–Ge"}, {"frequency_cm-1": 275, "symmetry": "B2", "allowed_in": "Raman and infrared", "gruneisen_parameter": 1.19, "slope_cm-1_per_GPa": 5.9, "kinetic_energy_and_motion": "Ge 49%, Ga 48%; stretches Ga–Ge"}], "bulk_modulus_GPa": 56, "percent_change_of_axes_for_1_percent_of_volume": {"a": 0.34, "c": 0.32}}, "structure": {"cell": {"a": 6.022, "c": 12.047}, "sites": [["Ga", "8i", 0.228, 0.228, 0.1223], ["Ge", "2a", 0, 0, 0], ["Sb", "4d", 0, 0.5, 0.25], ["Te", "2b", 0, 0, 0.5]], "relaxed_in": "r²SCAN+rVV10", "starting_structure": "a calculated one, made by putting other elements into a structure from the Materials Project or the Crystallography Open Database and relaxing it with the learned potential PET-OMat"}, "ground_state": {"method": "r²SCAN+rVV10", "program": "dft", "energy_above_hull_meV_per_atom": 5, "magnetic_order": "none"}, "notes_on_the_results": {"notes": ["A separate calculation of its harmonic spectrum, by frozen waves, found no imaginary mode at its own wavevectors."]}, "run_times": {"this_property": ["r²SCAN+rVV10 relaxation in a fixed cell, 5 runs (8 atoms, 200 k-points): from 7 s (1 step) to 11 s (2 steps) on 16 vCPUs (AMD EPYC), summing to 44 s.", "r²SCAN+rVV10 finite-difference Γ-point phonons with their ground state, 4 runs (8 atoms): from 66 s (200 k-points) to 3.7 min (800 k-points) on 16 vCPUs (AMD EPYC), summing to 12 min.", "Together these used 3.3 vCPU-hours."]}}